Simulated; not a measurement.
{"formula": "MnHAsO4·H2O", "space_group": "P2_1", "property": "effective masses", "method": {"name": "r²SCAN+U+rVV10 without spin–orbit coupling or phonons, as the bare bands' conductivity masses, averaged over each edge's carriers at 300 K", "program": "The DFT code and BoltzTraP2 26.3.1", "known_error": "We have no test on magnets, whose masses depend strongly on the functional and the U."}, "notes": ["A carrier's mass is the harmonic mean over directions.", "The distance to the next band is the least at one k-point, among the states within 0.1 eV of the edge.", "A density-of-states mass is that of one band with both spins which would hold as many carriers.", "The moments are held in their order, which a real crystal may have lost at 300 K. Another order, even of nearly the same energy, can halve or double a heavy mass.", "Values are capped at 50 mₑ. A heavier mass is only rough, and the interpolation's noise can make it far too light.", "These masses can depend strongly on the U, and with the same U two codes differed by a quarter in one of our tests. Real carriers in such a crystal may hop as small polarons, which are left out.", "Coordinates of k are in the reciprocal axes of the conventional cell.", "The remaining notes are on the crystal's structure and ground state.", "In our tests on oxides of divalent Mn or Ni, the gap in r²SCAN with a U was mostly too narrow, by up to 1.8 eV.", "r²SCAN+U+rVV10 can choose the wrong magnetic order, or give one to a crystal that really has none."], "values": {"electron_mass_mₑ": 0.48, "electron_masses_by_direction_mₑ": {"at 8° from the normal to the bc plane": 0.44, "at 8° from c": 0.49, "along b": 0.51}, "electron_mass_within_layers_mₑ": 0.46, "electron_density_of_states_mass_mₑ": 0.45, "effective_density_of_conduction_states_at_300_K_per_cm3": 7.6e+18, "conduction_bottom_at": "Γ", "distance_to_the_next_conduction_band_of_its_spin_eV": 0.44, "distance_to_the_conduction_bottom_of_the_other_spin_eV": 0.0, "hole_mass_mₑ": 2.9, "hole_masses_by_direction_mₑ": {"along a": 0.98, "normal to the ab plane": "over 50", "along b": "over 50"}, "hole_mass_within_layers_mₑ": 1.9, "hole_density_of_states_mass_mₑ": 4.5, "effective_density_of_valence_states_at_300_K_per_cm3": 2.4e+20, "valence_top_at": "zone-boundary point k = (0.5, 0, −0.5)", "distance_to_the_next_valence_band_of_its_spin_eV": 0.0, "distance_to_the_valence_top_of_the_other_spin_eV": 0.05}, "structure": {"cell": {"a": 6.805, "b": 15.711, "c": 7.93, "beta": 96.41}, "sites": [["Mn", "2a", 0.0717, 0, 0.3886], ["Mn", "2a", 0.188, 0.6163, 0.361], ["Mn", "2a", 0.3249, 0.0966, 0.0931], ["Mn", "2a", 0.4182, 0.4831, 0.1551], ["H", "2a", 0.0322, 0.1877, 0.8948], ["H", "2a", 0.0399, 0.8685, 0.1348], ["H", "2a", 0.131, 0.3702, 0.7462], ["H", "2a", 0.1233, 0.8048, 0.8712], ["H", "2a", 0.1313, 0.7912, 0.3892], ["H", "2a", 0.175, 0.7486, 0.5708], ["H", "2a", 0.3548, 0.2934, 0.6172], ["H", "2a", 0.3776, 0.3082, 0.0982], ["H", "2a", 0.3683, 0.9092, 0.5893], ["H", "2a", 0.3659, 0.2244, 0.3487], ["H", "2a", 0.419, 0.3569, 0.928], ["H", "2a", 0.4548, 0.721, 0.7635], ["As", "2a", 0.0877, 0.9456, 0.7991], ["As", "2a", 0.1694, 0.6378, 0.9083], ["As", "2a", 0.3039, 0.1516, 0.6807], ["As", "2a", 0.4311, 0.46, 0.606], ["O", "2a", 0.014, 0.8766, 0.2533], ["O", "2a", 0.0342, 0.0847, 0.1705], ["O", "2a", 0.0499, 0.8546, 0.9154], ["O", "2a", 0.1164, 0.6802, 0.1041], ["O", "2a", 0.1223, 0.5013, 0.2], ["O", "2a", 0.1106, 0.0977, 0.5822], ["O", "2a", 0.1382, 0.914, 0.6057], ["O", "2a", 0.1984, 0.7438, 0.4517], ["O", "2a", 0.2181, 0.7227, 0.7926], ["O", "2a", 0.235, 0.5247, 0.5679], ["O", "2a", 0.26, 0.185, 0.8748], ["O", "2a", 0.2807, 0.9984, 0.9016], ["O", "2a", 0.3724, 0.3755, 0.7193], ["O", "2a", 0.3682, 0.5746, 0.9483], ["O", "2a", 0.319, 0.2391, 0.551], ["O", "2a", 0.3631, 0.0097, 0.3108], ["O", "2a", 0.4284, 0.3604, 0.0524], ["O", "2a", 0.3994, 0.2137, 0.2328], ["O", "2a", 0.4847, 0.5963, 0.3182], ["O", "2a", 0.4832, 0.4169, 0.4109]], "relaxed_in": "r²SCAN+U+rVV10 (U = 1.7 eV on Mn)", "starting_structure": "a calculated one from the Materials Project"}, "ground_state": {"method": "r²SCAN+U+rVV10", "program": "dft", "energy_above_hull_meV_per_atom": 5, "magnetic_order": "ferrimagnetic"}, "notes_on_the_results": {"notes": ["Holes, whose edge lies at the zone-boundary point k = (0.5, 0, −0.5): 0.98 mₑ along a, 93 normal to the ab plane and 190 along b, with a harmonic mean of 2.89. Within the layers the mass runs from 0.98 mₑ along a to 93 normal to the ab plane, with a harmonic mean of 1.94, or 1.92 with the heavier counted as 50. Their density-of-states mass, that of one band with both spins which would hold as many carriers as all their valleys do, is 4.49 mₑ. At the edge's own wavevector, the next band of its spin lies 0.01 eV lower. Among the states within 0.1 eV of the edge, that vertical distance falls to zero. The other spin's edge lies about 0.05 eV lower.", "The remaining notes are on the crystal's structure and ground state.", "Its opposed Mn moments are equal, as in an antiferromagnet, and it counts as ferrimagnetic only because no symmetry relates their sites."]}, "run_times": {"this_property": ["r²SCAN+U+rVV10 single point with band energies, 9 runs (80 atoms, 64 k-points, spin-polarised): from 4.5 min (bands at 128 k-points) to 18 min (bands at 160 k-points) on 16 vCPUs, summing to 98 min.", "BoltzTraP2, band interpolation and Boltzmann transport (80 atoms, 16 bands, 487 irreducible k-points): 12 s on 4 vCPUs (AMD EPYC).", "Together these used 26 vCPU-hours."]}}